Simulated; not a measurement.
{"formula": "MgGaRhO4", "space_group": "Imma", "property": "relaxed structure and formation energy", "method": {"name": "r²SCAN", "program": "dft", "known_error": "On oxides and halides in our tests, it missed measured formation enthalpies by 0.07 eV per atom and volumes by 1% on average. Its competing phases and elements may have used one too. Put on one zero, their energies agreed within 0.13 meV per atom in nine of ten, but about one magnetic run in fifty ended in another state."}, "notes": ["A learned potential took the relaxation's first steps, and DFT finished it. No distortion of lower symmetry was looked for, except any that an order of spins or orbitals brings, so the crystal may be unstable against one.", "The hull is built from a list of measured and predicted phases of these elements, in the same method. Most of those were relaxed by a learned potential and then loosely by DFT, which in a few left the potential's cell as it was.", "In our tests the cohesive energies of 22 transition metals missed by 0.4 eV per atom on average, and a compound carries its elements' errors in proportion.", "A label such as O1 counts that element's sites, in the structure's order."], "caution": "Some of these results are doubtful; see the notes after them.", "values": {"formation_energy_eV_per_atom": -1.96, "energy_above_hull_meV_per_atom": 0, "cohesive_energy_eV_per_atom": 5.01, "band_gap_eV": 1.06, "gap_is_direct": true, "least_direct_gap_eV": 1.06, "density_g_per_cm3": 5.93, "volume_Å3_per_atom": 10.44, "magnetic_order": "none", "dimensions_of_bonding": 3, "is_polar": false, "nearest_neighbours_Å": {"Ga–O": 1.84, "Mg–O": 2.04, "Rh–O": 2.05}, "neighbours": {"Mg": "6 O (4 at 2.04 and 2 at 2.08 Å) [MgO₆ octahedron]", "Ga": "4 O (2 at 1.84 and 2 at 1.90 Å) [GaO₄ tetrahedron, angles 106 to 116°]", "Rh": "6 O (2 at 2.05 and 4 at 2.06 Å) [RhO₆ octahedron, angles 87 to 93°]", "O1": "1 Ga at 1.84 Å, 2 Mg at 2.04 Å and 1 Rh at 2.05 Å", "O2": "1 Ga at 1.90 Å, 2 Rh at 2.06 Å and 1 Mg at 2.08 Å"}, "shortest_distances_of_other_pairs_Å": {"Mg–Mg": 2.93, "Mg–Rh": 2.96, "Rh–Rh": 2.99, "Ga–Rh": 3.38, "Mg–Ga": 3.46, "Ga–Ga": 3.48}, "lowest_mixture_of_other_formulas": [{"formula": "MgGa2O4", "space_group": "P4_122", "share_of_atoms": 0.5, "formation_energy_eV_per_atom": -2.393, "structure_is_from": "OQMD"}, {"formula": "MgRh2O4", "space_group": "Fd-3m", "share_of_atoms": 0.5, "formation_energy_eV_per_atom": -1.496, "structure_is_from": "the Materials Project"}], "energy_above_that_mixture_meV_per_atom": -16}, "structure": {"cell": {"a": 5.859, "b": 5.975, "c": 8.351}, "sites": [["Mg", "4c", 0.25, 0.25, 0.25], ["Ga", "4e", 0, 0.25, 0.637], ["Rh", "4a", 0, 0, 0], ["O", "8h", 0, 0.0114, 0.2457], ["O", "8i", 0.2409, 0.25, 0.0006]], "relaxed_in": "r²SCAN", "before_relaxation": {"source": "a calculated one from the Alexandria database", "space_group": "Imma", "cell": {"a": 5.931, "b": 6.055, "c": 8.47}, "sites": [["Mg", "4c", 0.25, 0.25, 0.25], ["Ga", "4e", 0, 0.25, 0.6386], ["Rh", "4a", 0, 0, 0], ["O", "8h", 0, 0.0121, 0.2456], ["O", "8i", 0.241, 0.25, 0.001]]}}, "notes_on_the_results": {"notes": ["Through its 6 O, Mg shares edges with 2 Mg and 4 Rh, and corners with 6 Ga. Through its 4 O, Ga shares corners with 6 Mg and 6 Rh. Through its 6 O, Rh shares edges with 4 Mg and 2 Rh, and corners with 6 Ga.", "The formation energy is relative to hcp Mg, α-Ga, fcc Rh and O₂ molecules.", "Another structure of this formula, one from OQMD in space group P4_122, lies 3 meV per atom below the crystal, which counts as a tie, and has nearly the same volume.", "No moments survive from a start with parallel spins.", "The band gap is direct, at the zone-boundary point k = (0, 0, 1). Here k is in the reciprocal axes of the conventional cell.", "In our tests on compounds of Rh, Ir, Pd, Pt or Au with oxygen or a halogen, so narrow a gap in r²SCAN was typically 45 to 65% narrower than HSE06's, which may itself be too wide."]}, "run_times": {"relaxation_and_ground_state": ["The learned potential PET-MAD, first guess at the structure, which DFT may not use (14 atoms): 17 s on 4 vCPUs (AMD EPYC).", "r²SCAN single point, 2 runs (14 atoms): 9 s (4×4×4 k-mesh, spin-polarised) and 23 s (300 k-points) on 4 vCPUs.", "r²SCAN relaxation (14 atoms, 4×4×4 k-mesh, 5 steps): 19 s on 4 vCPUs (Intel Xeon).", "r²SCAN single point with band energies, 3 runs (14 atoms, 4×4×4 k-mesh): from 7 s (bands at 14 k-points) to 23 s (bands at 92 k-points) on 4 vCPUs, summing to 41 s.", "Together these used 7.3 vCPU-minutes."]}}